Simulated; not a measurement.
{"formula": "CsPrCdTe3", "space_group": "Cmcm", "property": "band gap", "method": {"name": "HSE06, without phonons or spin–orbit coupling, but for the values that name the coupling", "program": "our DFT code", "known_error": "In our tests on six semiconductors with 4f electrons in the core, HSE06's gap was narrower than the measured one, mostly an edge of absorption, by 0.35 eV on average and by up to 0.6."}, "notes": ["Real 4f levels can lie within the gap, and absorb light below it.", "Coordinates of k are in the reciprocal axes of the conventional cell.", "The remaining notes are on the crystal's structure and ground state.", "Pr is calculated as trivalent, with its 4f electrons held in the core, so their moment and levels are left out. Its PAW file is pslibrary's, regenerated with an added f projector that was set by agreement with VASP.", "The ground state's values with spin–orbit coupling are our DFT code's without it, plus the changes that VASP finds in r²SCAN, since our DFT code can't add it with our PAW files that hold 4f electrons in the core."], "caution": "The crystal's structure or ground state is in some doubt; see the notes after the results.", "structure": {"cell": {"a": 4.607, "b": 16.694, "c": 12.082}, "sites": [["Cs", "4c", 0, 0.2529, 0.25], ["Pr", "4a", 0, 0, 0], ["Cd", "4c", 0, 0.5398, 0.25], ["Te", "4c", 0, 0.9348, 0.25], ["Te", "8f", 0, 0.3713, 0.553]], "relaxed_in": "r²SCAN+rVV10", "starting_structure": "a measured one from the Crystallography Open Database"}, "values": {"band_gap_eV": 2.14, "gap_type": "indirect", "valence_top_at": "Γ", "conduction_bottom_at": "zone-boundary point k = (0, 1, 0)", "least_direct_gap_eV": 2.22, "least_direct_gap_at": "Γ", "band_gap_with_spin_orbit_eV": 1.9, "least_direct_gap_with_spin_orbit_eV": 1.98}, "ground_state": {"method": "r²SCAN+rVV10", "program": "our DFT code", "energy_above_hull_meV_per_atom": 0, "band_gap_eV": 1.76, "band_gap_with_spin_orbit_eV": 1.52, "magnetic_order_without_4f_moments": "none"}, "notes_on_the_results": {"notes": ["The gap with spin–orbit coupling is HSE06's, less the 0.24 eV that the coupling takes from the gap in VASP's r²SCAN on this structure. That is only an estimate, and may be too wide, since VASP's band edges weren't searched for. The least direct gap with it is estimated in the same way. The coupling can't be added in our DFT code, since our PAW files with 4f electrons in the core are only scalar-relativistic.", "The remaining notes are on the crystal's structure and ground state.", "The ground state's band edges weren't searched for again with spin–orbit coupling, so its gap with that may be too wide."]}, "run_times": {"this_property": ["Our DFT code, HSE06 single point with band energies (12 atoms, 24 k-points, bands at 3 k-points): 2.9 min on 16 vCPUs (Intel Xeon)."]}}